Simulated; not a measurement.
{"formula": "Tl3ErSb2S6", "space_group": "C2/m", "property": "Mössbauer parameters", "of": {"nucleus": "121Sb"}, "method": {"name": "r²SCAN+rVV10", "program": "our DFT code", "known_error": "In our tests its isomer shifts missed 16 measured ones by 0.5 mm/s on average, and its quadrupole couplings missed 83 measured ones of various elements, three of them Sb's, by 10% in the median."}, "notes": ["The parameters are for atoms at rest. Velocities are for the γ ray of 37.13 keV. The coupling is eQVzz, for the ground level's tabulated quadrupole moment Q of −543 mb (Stone, IAEA, INDC(NDS)-0833, 2021).", "The isomer shift is against InSb, from the density at the nucleus by a straight line that is fitted to the measured shifts of 16 sites. In our tests that line put InSb itself at +0.47 mm/s, and not at zero. How well it ranks similar crystals hasn't been tested. Any hyperfine field from the 4f moments of Er is left out.", "Spin–orbit coupling is left out, which can move the gradients at and beside Tl and Sb. In our tests it moved some heavy elements' by next to nothing, and Bi's in Bi₂Se₃ by over half.", "The remaining notes are on the crystal's structure and ground state.", "Er is calculated as trivalent, with its 4f electrons held in the core, so their moment and levels are left out. Its PAW file is pslibrary's, regenerated with an added f projector that was set by agreement with VASP.", "Without spin–orbit coupling, a narrow gap in r²SCAN+rVV10 of a compound of Sb, Te, Hg or Tl can be too wide as well as too narrow.", "With spin–orbit coupling a gap in r²SCAN+rVV10 is usually too narrow, so it needn't be nearer the real one than the gap without.", "The ground state's values with spin–orbit coupling are our DFT code's without it, plus the changes that VASP finds in r²SCAN, since our DFT code can't add it with our PAW files that hold 4f electrons in the core."], "caution": "The crystal's structure or ground state is in some doubt; see the notes after the results.", "values": {"sites": {"Sb": {"isomer_shift_mm_per_s": -8.55, "quadrupole_coupling_mm_per_s": 0.33, "Vzz_1e21_V_per_m2": -0.74, "asymmetry": 0.04, "Vzz_axis": "at 57° to its shortest bond (to S)"}}}, "structure": {"cell": {"a": 6.91, "b": 11.972, "c": 7.72, "beta": 107.34}, "sites": [["Tl", "2a", 0, 0, 0], ["Tl", "4g", 0, 0.3338, 0], ["Er", "2d", 0, 0.5, 0.5], ["Sb", "4h", 0, 0.1665, 0.5], ["S", "4i", 0.2377, 0, 0.7016], ["S", "8j", 0.2318, 0.3353, 0.7022]], "relaxed_in": "r²SCAN+rVV10", "starting_structure": "a calculated one from the Alexandria database"}, "ground_state": {"method": "r²SCAN+rVV10", "program": "our DFT code", "energy_above_hull_meV_per_atom": 26, "magnetic_order_without_4f_moments": "none"}, "notes_on_the_results": {"notes": ["By Löwdin's projections, Sb's valence shell holds 1.93 s and 2.24 p electrons, of which the p orbital along the axis of Vzz holds 0.75 electrons, and the two across it 0.74 each on average. These counts move charge from anions to cations, so they compare only between sites with like neighbours, and to about 0.03 electron. In our tests an imbalance of under 0.2 electron followed the gradient poorly. In a few test crystals an s electron was worth about −19 mm/s of shift, and a p electron +1.", "The remaining notes are on the crystal's structure and ground state.", "The ground state's band edges weren't searched for again with spin–orbit coupling, so its gap with that may be too wide."]}, "run_times": {"this_property": ["Our DFT code, r²SCAN+rVV10 single point with electric field gradients (12 atoms, 160 k-points): 38 s on 16 vCPUs (Intel Xeon).", "Our DFT code, r²SCAN+rVV10 single point (12 atoms, 160 k-points): 44 s on 16 vCPUs (Intel Xeon).", "Together these used 22 vCPU-minutes."]}}